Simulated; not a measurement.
{"formula": "IrBi4", "space_group": "R-3m", "property": "orbital make-up of the electronic states", "method": {"name": "r²SCAN+rVV10, with Löwdin's projections of the states", "program": "our DFT code", "known_error": "In our tests on 61 crystals, our DFT code and VASP agreed within 0.05 eV on a centre and 1 point on a share nine times in ten, but another choice of orbitals often changes a share by 10 to 60% of itself, and typically moves a centre by 0.1 eV, or by 0.3 for an early metal's d and 0.7 for a metal's p."}, "notes": ["Our DFT code projects the states on free atoms' orbitals, made orthogonal by Löwdin's method, and our own script averages over energy, so counts and shares are approximate.", "A shell's centre is the mean energy of the middle 80% of its filled states, over all its element's atoms, and its marks are the means around their 10% and 90% points. Its count includes its share of the bonds, so a formally empty shell has one too.", "Energies are from the Fermi level, and states are counted down to −12 eV, or −17 for Bi 6s and Bi 6p. A shell may have gaps between its marks, so its centre is a mean and needn't be a level. Weight in a distant band can pull a mark far out, and the centre too.", "Densities of states are of both spins, and are converged to about 5%, except beside narrow peaks and in dips. Those at the Fermi level are averaged over about 0.1 eV, so beside a steep edge they take in its tail.", "The rest of the states lies in shells that aren't named, such as most elements' outer s, or in no orbital, as between the atoms. Most metals' empty p shells aren't projected on, so their neighbours' counts and shares take in part of that weight.", "These states are calculated without spin–orbit coupling, which would split Bi 6p and Ir 5d."], "structure": {"cell": {"a": 26.141, "c": 7.252}, "sites": [["Ir", "9d", 0.5, 0, 0.5], ["Ir", "18f", 0.1686, 0, 0], ["Bi", "18h", 0.0556, 0.9444, 0.8311], ["Bi", "18h", 0.0885, 0.9115, 0.2478], ["Bi", "36i", 0.0469, 0.4594, 0.7785], ["Bi", "36i", 0.0594, 0.2355, 0.6879]], "relaxed_in": "r²SCAN+rVV10", "starting_structure": "a measured one from the Crystallography Open Database"}, "values": {"filled_shells": {"Ir 5d": {"electrons_per_atom": 8.1, "centre_eV": -3.15, "lower_mark_eV": -5.0, "upper_mark_eV": -1.7}, "Bi 6s": {"electrons_per_atom": 1.9, "centre_eV": -11.28, "lower_mark_eV": -13.2, "upper_mark_eV": -6.1}, "Bi 6p": {"electrons_per_atom": 3.0, "centre_eV": -3.39, "lower_mark_eV": -7.3, "upper_mark_eV": -1.3}}, "states_at_the_fermi_level_per_eV_per_atom": 0.23, "mean_states_per_eV_per_atom_in_ranges_from_the_fermi_level": {"−1.5 to 0 eV": 0.31, "−0.3 to 0 eV": 0.2, "0 to 0.3 eV": 0.49, "0 to 1.5 eV": 0.62}, "shares_at_the_fermi_level_percent": {"Bi 6p": 74, "Ir 5d": 17, "Bi 6s": 5, "the rest": 5}, "states_at_the_fermi_level_per_eV_per_atom_of_its_element": {"Ir 5d": 0.2, "Bi 6s": 0.014, "Bi 6p": 0.22}}, "ground_state": {"method": "r²SCAN+rVV10", "program": "our DFT code", "energy_above_hull_meV_per_atom": 66, "magnetic_order": "none"}, "notes_on_the_results": {"notes": ["Within 1.5 eV of the Fermi level the density of states, per eV and atom and averaged over about 0.1 eV, is highest (0.84) at the lower end of that range. Within 1.5 eV of the Fermi level it is lowest (0.13) at −0.55 eV."]}, "run_times": {"this_property": ["Our DFT code, r²SCAN+rVV10 single point with density of states (45 atoms, 5×5×5 k-mesh, 10×10×10 k-mesh for the density of states): 14 min on 16 vCPUs (AMD EPYC)."]}}